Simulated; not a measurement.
{"formula": "KLuMnS3", "space_group": "Cmcm", "property": "band gap", "method": {"name": "HSE06, without phonons or spin–orbit coupling", "program": "dft", "known_error": "In our tests on eight chalcogenides of divalent manganese, HSE06 missed the measured gap by 0.3 eV on average, and was about 1 eV too narrow in the one oxide."}, "notes": ["Whether the gap is direct is judged in the zone of the magnetic cell, which is twice as large as the crystal's primitive cell and folds its bands.", "Excitations within a partly filled d shell can absorb light far below this gap.", "The remaining notes are on the crystal's structure and ground state.", "r²SCAN can choose the wrong magnetic order, or give one to a crystal that really has none."], "structure": {"cell": {"a": 3.945, "b": 14.168, "c": 10.439}, "sites": [["K", "4c", 0, 0.2586, 0.25], ["Lu", "4a", 0, 0, 0], ["Mn", "4c", 0, 0.5375, 0.25], ["S", "4c", 0, 0.9405, 0.25], ["S", "8f", 0, 0.3775, 0.5581]], "relaxed_in": "r²SCAN", "starting_structure": "a calculated one from the Open Quantum Materials Database"}, "values": {"band_gap_eV": 3.24, "gap_type": "indirect", "least_direct_gap_eV": 3.3}, "ground_state": {"method": "r²SCAN", "program": "dft", "energy_above_hull_meV_per_atom": 32, "band_gap_eV": 2.15, "magnetic_order": "antiferromagnetic"}, "run_times": {"this_property": ["HSE06 single point with band energies (24 atoms, 12 k-points, bands at 8 k-points, spin-polarised): 43 s on 16 vCPUs (AMD EPYC)."]}}